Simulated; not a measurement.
{"fragment": "cyclo[C(CH2CH3)(Si)CHCHCHCH]", "formula": "SiC7H9", "face": "δ-Ni₂Si(100)", "about": "Part of a network of reactions for the thermal atomic layer deposition of Ni2Si on itself. The slab was cut from the crystal at rev-vdW-DF2's lattice (a = 5.016, b = 3.715, c = 7.040 Å), and is 6.9 Å thick, with its lowest 44% of atoms held and Ni outermost. In rev-vdW-DF2 it had the lowest surface energy, by only 1 to 3%, of 57 endings of 9 low-index faces that aren't polar, each in its smallest cell, at chemical potentials midway between those of the film's equilibria with its two neighbouring solids. In rev-vdW-DF2's tests of this slab with Cl, CO and an adatom, a finer k-mesh than the energies' moved an energy of adsorption by up to 0.007 eV (0.5%), a wider cell (where the site was the same) by 0.009 eV (0.7%), and more held layers by 0.07 eV (5.0%), where the percentages are of those energies' mean size. The film is taken to be this form of the crystal, though it may grow in another, or be amorphous.", "method": "Plane-wave PAW DFT. rev-vdW-DF2 made the structures and vibrations, from starts that learned potentials proposed, and r²SCAN+rVV10, optB88-vdW and RPBE are single points on those structures. optB88-vdW is close kin to rev-vdW-DF2, so their agreement shows little, and RPBE has no dispersion, so it binds large fragments too weakly. A star marks what is adsorbed. Each fragment is alone in its cell on a clean face, where a film that grows is crowded and rough. Energies are electronic, with no zero-point energy unless they say so. The slab is Ni48Si24, with its lowest 32 atoms held, in a cell of 1.05 nm² by 25 Å, with a dipole correction. Its k-mesh is 2×2 shifted for structures and 3×3 for energies, which are extrapolated from a Gaussian smearing of 0.2 eV. Each energy had a search for lower electronic states. rev-vdW-DF2's also tested for a magnet, and the other methods have spin only where it found one. Free molecules and solids were relaxed in rev-vdW-DF2 too, in cells and meshes of their own, and each method has one cutoff for them and the slab. Atoms count as bonded within 1.22 times the sum of their covalent radii plus 0.1 Å, and hollows of different stacking aren't told apart. Wavenumbers are with the slab held still, so by the reduced mass the stretch of a bond to one of its atoms is too low, by up to about half where that atom is much the lighter.", "search": "The learned potential PET-MAD relaxed 64 starts, which were made by docking it at random sites. It then tried 32 changes to the lowest. Another learned potential relaxed 96 more starts. DFT relaxed 3 of the proposed structures.", "known_errors": ["Against 9 binding energies of H, O and small molecules on Ru, Rh and Ir, derived from measurements, the mean absolute error was 0.33 eV (29% of the mean size) in rev-vdW-DF2, 0.49 (43%) in r²SCAN+rVV10, 0.33 (29%) in optB88-vdW and 0.29 (25%) in RPBE. In rev-vdW-DF2, all of them were too strong. RPBE's error is mostly that of NH₃ and two alkanes, which it binds too weakly or not at all. In rev-vdW-DF2, 7 differences between them of over 0.2 eV (0.61 on average) were 25% off, and 100% had the right sign. So rev-vdW-DF2 missed our pass mark (0.2 eV and 25%, with differences under 50% off and 85% right in sign). Trends between faces are barely tested. No measured case had a halogen, a precursor or a large ligand, or was on Mo or a compound.", "A random 75 early fragments were searched again, about three times as hard and from another seed. In rev-vdW-DF2 that found a state over 0.1 eV lower (3% of a mean formation energy) in 6 of them, by at most 0.8 eV. The larger ones among them had had about 50 to 65 starts on PET-MAD, where later ones have 112."], "first_starts_that_became_something_else_on_PET-MAD": {"[CH3][CH2][C]1[CH][CH]2[CH]3[CH]1[Si]23*": 7, "(EtCp)* + Si*": 4, "[CH3][CH2][C]12[CH][CH][CH]3[CH]1[Si]32*": 3, "[CH3][CH2][C]12[CH]3[CH][CH][CH]1[Si]32*": 2, "others": 6}, "formation_energy_eV": {"reaction": "7 CH4(g) + SiH4(g) → cyclo[C(CH2CH3)(Si)CHCHCHCH]* + 11.5 H2(g)", "rev-vdW-DF2": 4.62, "r²SCAN+rVV10": 5.28, "optB88-vdW": 4.86, "RPBE": 7.1, "range": "2.48 eV, 45% of their mean size (0.66 eV without RPBE)", "signs": "agree"}, "in_rev-vdW-DF2": {"bonded": "Si to 3 Ni and 3 Si; C to 1 Ni (×4)", "bonds_to_the_slab_Å": {"Si9–Ni(s)": [2.31, 2.31, 2.38], "Si9–Si(s)": [2.56, 2.56, 2.63], "C10–Ni(s)": [2.1], "C12–Ni(s)": [2.1], "C14–Ni(s)": [2.1], "C16–Ni(s)": [2.1]}, "own_bonds_Å": {"C1–C5": 1.53, "C5–C8": 1.55, "C8–Si9": 1.98, "C8–C10": 1.53, "C10–C12": 1.42, "C12–C14": 1.48, "C8–C16": 1.53, "C14–C16": 1.42}, "bader_charge_e": 0.07, "bader_charges_e": {"C1": 0.02, "C5": 0.05, "C8": -0.51, "Si9": 0.82, "C10": -0.14, "C12": -0.11, "C14": -0.11, "C16": -0.14}, "work_function_eV": {"clean": 4.95, "with_it": 4.13}, "d_band_centre_of_the_bonded_atoms_when_clean_eV": -1.52, "largest_move_of_a_slab_atom_Å": 0.24, "wavenumbers_cm-1": "77 98 123 139 154 199 225 244 274 296 320 376 422 442 559 580 720 733 737 748 774 830 873 876 918 956 978 1026 1041 1061 1076 1123 1223 1258 1295 1303 1325 1369 1379 1426 1440 1449 2905 2932 2943 2994 3011 3063 3074 3085 3094", "poses_and_their_eV_above_it_on_the_structures_mesh": [["Si to 3 Ni and 3 Si; C to 1 Ni (×4)", 0.0], ["Si to 3 Ni and 3 Si; C to 1 Ni (×4)", 0.03], ["Si to 2 Ni and 1 Si; C to 1 Ni (×4)", 0.43]], "structure_Å": "C1 0.00 0.00 3.46; H2 -0.53 -0.59 2.70; H3 1.06 -0.31 3.44; H4 -0.41 -0.28 4.44; C5 -0.16 1.50 3.23; H6 0.34 2.06 4.04; H7 -1.23 1.77 3.28; C8 0.39 2.02 1.88; Si9 -0.53 1.06 0.41; C10 1.91 1.90 1.83; H11 2.39 1.00 2.22; C12 2.50 3.18 1.93; H13 3.48 3.39 2.36; C14 1.42 4.20 1.92; H15 1.56 5.19 2.36; C16 0.17 3.54 1.82; H17 -0.76 3.95 2.22; Ni(s) -0.56 1.03 -1.97; Si(s) -2.25 -0.75 -0.41; Si(s) -1.12 3.27 -0.73; Si(s) 1.72 0.59 -0.73; Ni(s) -2.59 1.50 -0.52; Ni(s) 0.03 -0.98 -0.54; Ni(s) 3.04 2.29 0.10; Ni(s) 0.51 4.69 0.09"}, "run_times": ["a search for a fragment's poses with the learned potential PET-MAD (89 atoms): 348 s on 16 vCPUs (AMD EPYC).", "relaxations with a learned potential, and not DFT (89 atoms): 22 s on one shared H100.", "rev-vdW-DF2 relaxation of a slab, 4 runs (72 to 89 atoms): 23 to 431 s each on 16 vCPUs (AMD EPYC, Intel Xeon).", "rev-vdW-DF2 single point on a slab, with a search for lower electronic states, 3 runs (72 to 89 atoms): 17 to 374 s each on 16 vCPUs (AMD EPYC, Intel Xeon).", "r²SCAN+rVV10 single point on a slab, with a search for lower electronic states, 2 runs (72 to 89 atoms): 100 to 2,062 s each on 16 vCPUs (AMD EPYC, Intel Xeon).", "optB88-vdW single point on a slab, with a search for lower electronic states, 2 runs (72 to 89 atoms): 37 to 43 s each on 16 vCPUs (AMD EPYC).", "RPBE single point on a slab, with a search for lower electronic states, 2 runs (72 to 89 atoms): 30 to 37 s each on 16 vCPUs (AMD EPYC).", "rev-vdW-DF2 force constants of an adsorbate by finite differences in the DFT code, 3 runs (89 atoms): 386 to 1,232 s each on 16 vCPUs (AMD EPYC, Intel Xeon)."]}